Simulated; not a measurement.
{"formula": "Cs2AgBiBr6", "space_group": "Fm-3m", "property": "relaxed structure and ground state", "method": {"name": "BLYP", "program": "dft", "in_general": "The crystal is relaxed with density functional theory in a plane-wave PAW code, using BLYP, a GGA functional, with spin. DFT starts from a learned potential's guess (PET-MAD or PET-OMat) where that lies near the starting structure, and from the starting structure too where the guess goes far. A few collinear magnetic orders are tried wherever a moment survives, and the relaxation keeps the starting symmetry unless such an order lowers it. All this is at 0 K, for perfectly ordered crystals, without zero-point energy, spin–orbit coupling, a Hubbard U or long-range dispersion forces.", "caveats": ["Spin–orbit coupling, which is left out, may narrow or close this gap. In our tests on 266 insulators with bismuth, pooled over methods from PBE and r²SCAN to hybrids and G₀W₀, it took 0.45 eV off the gap in the median, and up to 1.7."]}, "values": {"volume_Å3_per_atom": 40.78, "density_g_per_cm3": 4.32, "formation_energy_eV_per_atom": -1.177, "band_gap_eV": 1.43, "least_direct_gap_eV": 2.22, "magnetic_order": "none"}, "structure": {"cell": {"a": 11.771}, "sites": [["Cs", "8c", 0.25, 0.25, 0.25], ["Ag", "4a", 0, 0, 0], ["Bi", "4b", 0.5, 0.5, 0.5], ["Br", "24e", 0.2507, 0, 0]], "relaxed_in": "BLYP", "starting_structure": "a calculated one from the Materials Project", "before_relaxation": {"space_group": "Fm-3m", "cell": {"a": 11.488}, "sites": [["Cs", "8c", 0.25, 0.25, 0.25], ["Ag", "4a", 0, 0, 0], ["Bi", "4b", 0.5, 0.5, 0.5], ["Br", "24e", 0.2492, 0, 0]]}}, "notes_on_the_results": {"notes": ["Relaxed Cs₂AgBiBr₆: space group Fm-3m, 10 atoms in the primitive cell, 40.78 Å³ per atom, 4.32 g/cm³", "Neighbours: Cs has 12 Br at 4.16 Å [CsBr₁₂ cuboctahedron]. Ag has 6 Br at 2.95 Å [AgBr₆ octahedron]. Bi has 6 Br at 2.94 Å [BiBr₆ octahedron]. Br has 1 Bi at 2.94 Å, 1 Ag at 2.95 Å (Bi–Br–Ag 180°) and 4 Cs at 4.16 Å.", "Formation energy: −1.177 eV per atom, from bcc Cs (space group Im-3m), fcc Ag (space group Fm-3m), rhombohedral Bi (space group R-3m) and solid Br₂ (space group Cmce).", "Magnetism: no moments survive from a start with parallel spins.", "Band gap (BLYP): 1.43 eV, indirect, from X to L. The least direct gap is 2.22 eV, at a point near k = (0.61, 0.5, 0.37). Spin–orbit coupling, which is left out, may narrow or close this gap. In our tests on 266 insulators with bismuth, pooled over methods from PBE and r²SCAN to hybrids and G₀W₀, it took 0.45 eV off the gap in the median, and up to 1.7. Here k is in the reciprocal axes of the conventional cell."]}, "run_times": {"this_calculation": ["BLYP single point (10 atoms, 3×3×3 k-mesh, spin-polarised): 7 s on 4 vCPUs (Intel Xeon).", "BLYP relaxation, 2 runs (10 atoms): 12 s (5×5×5 k-mesh, 2 steps) and 26 s (3×3×3 k-mesh, 8 steps) on 4 vCPUs (Intel Xeon).", "BLYP single point with band energies, 6 runs (10 atoms, 3×3×3 k-mesh): from 8 s (bands at 15 k-points) to 42 s (bands at 45 k-points) on 4 vCPUs (Intel Xeon), summing to 97 s.", "Together these used 9.5 vCPU-minutes."]}}